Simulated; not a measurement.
{"formula": "Ni3Se4O10Cl2", "space_group": "C2/m", "property": "magnetic ordering temperature, exchange couplings and magnons", "method": {"name": "r²SCAN+U (U = 2.4 eV on Ni) fit to collinear orders' energies, with a classical Monte Carlo", "program": "The DFT code and UppASD 6.0.2", "known_error": "On oxides and fluorides with a U it was mostly too low, and came within a quarter of the measured ordering temperature for 7 of 9 in our first test but only 1 of 11 in a second, where it gave 0.1 to 2 times the measured one, and it was far too high for a ferromagnetic iodide."}, "notes": ["The couplings are from the energies of collinear orders, with the relaxed crystal held. 23 runs were made, in cells of up to 38 atoms. The k-meshes have 18 to 36 points.", "In a ferrimagnet the Curie–Weiss temperature describes only the susceptibility far above the transition, and says little about the transition itself.", "The Curie–Weiss temperature is much rougher than an ordering temperature, and can have the wrong sign where couplings compete.", "A coupling's neighbours are the number of such pairs that an atom of its first site has, on average.", "With the same couplings, quantum spins S would have mean-field and Curie–Weiss temperatures (S + 1)/S times as large as these classical ones.", "With a U the couplings and magnons may still be too strong. Classical spins order too low, which can hide that in the temperature.", "An element's sites are numbered as they come in the structure.", "The remaining notes are on the crystal's structure and ground state.", "In our tests on oxides of divalent Mn or Ni, the gap in r²SCAN with a U was mostly too narrow, by up to 1.8 eV.", "r²SCAN+U can choose the wrong magnetic order, or give one to a crystal that really has none."], "caution": "Some of these results are doubtful; see the notes after them.", "values": {"curie_temperature_K": 10, "mean_field_temperature_K": 17, "curie_weiss_temperature_K": -1.9, "model_keeps_the_order": true, "magnon_bandwidth_meV": 7.9, "spin_wave_stiffness_meV_Å2": 29, "exchange_stiffness_pJ_per_m": 0.08, "mean_spins_with_what_they_induce_μB": {"Ni1": 2.0, "Ni2": 2.0}, "chief_couplings": [{"pair": "Ni1–Ni2", "distance_Å": 3.38, "neighbours": 4, "spins": "opposed", "J_meV": -0.13}, {"pair": "Ni1–Ni2", "distance_Å": 6.49, "neighbours": 4, "spins": "opposed", "J_meV": -0.77}, {"pair": "Ni2–Ni2", "distance_Å": 3.52, "neighbours": 1, "spins": "parallel", "J_meV": 1.96}, {"pair": "Ni2–Ni2", "distance_Å": 4.98, "neighbours": 2, "spins": "parallel", "J_meV": 0.55}, {"pair": "Ni2–Ni2", "distance_Å": 6.76, "neighbours": 2, "spins": "parallel", "J_meV": -0.07}, {"pair": "Ni2–Ni2", "distance_Å": 7.26, "neighbours": 2, "spins": "parallel", "J_meV": -0.04}]}, "structure": {"cell": {"a": 7.263, "b": 13.847, "c": 5.771, "beta": 106.79}, "sites": [["Ni", "2a", 0, 0, 0], ["Ni", "4h", 0, 0.1272, 0.5], ["Se", "8j", 0.1517, 0.338, 0.7769], ["Cl", "4i", 0.2031, 0, 0.7438], ["O", "4h", 0, 0.3879, 0.5], ["O", "8j", 0.1405, 0.1095, 0.2345], ["O", "8j", 0.1854, 0.2236, 0.7109]], "relaxed_in": "r²SCAN+U (U = 2.4 eV on Ni)", "starting_structure": "a calculated one from the Materials Project"}, "ground_state": {"method": "r²SCAN+U", "program": "dft", "energy_above_hull_meV_per_atom": 0, "magnetic_order": "ferrimagnetic"}, "notes_on_the_results": {"notes": ["They are fitted to E = −Σ J e·e over pairs of unit vectors, so a positive J favours parallel spins. There are 12 couplings, out to 7.4 Å, which take in those of longer bonds. Of the couplings, 6 are too small to tell from none, and taken as none. The fit misses the energies by 0.03 meV per spin, where those energies span 3.8 meV per spin. With only 7 of the couplings it misses by 0.04, so the others may be standing in for something else, and the results are rough.", "All of one atom's couplings add up to: Ni1 +3.60, Ni2 +4.65 meV. In such a sum each counts as positive where it favours this order. In the model, parallel spins lie 2.4 meV per spin above this order, with the structure held.", "In the model this order is stable against every small turn, so no spiral, canting or other order lies lower.", "The magnons are from linear spin-wave theory without anisotropy. Their stiffness is the geometric mean of three principal values that run from 4.3 to 110 meV Å²."]}, "run_times": {"this_property": ["r²SCAN+U single point, 3 runs (19 atoms, 36 k-points, spin-polarised): 24 to 48 s each on 4 vCPUs (AMD EPYC), summing to 1.7 min.", "r²SCAN+U single point, 20 runs (38 atoms, spin-polarised): from 17 s (18 k-points) to 70 s (20 k-points) on 16 vCPUs, summing to 8.8 min.", "UppASD, classical Heisenberg Monte Carlo temperature scan with the model's ground state and spin waves (3 spins and 15 couplings per cell, supercells of some thousands of spins): 23 s on 16 vCPUs (AMD EPYC).", "Together these used 2.6 vCPU-hours."]}}